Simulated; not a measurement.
{"formula": "Sr2AlPaO6", "space_group": "P2_1/c", "property": "relaxed structure and formation energy", "method": {"name": "r²SCAN", "program": "dft", "known_error": "On compounds of Pa to Cm in our tests, with or without rVV10, it missed over 50 measured formation enthalpies by 0.07 to 0.08 eV per atom and 147 volumes by 2.2% on average. Its competing phases and elements may have used any of our builds. Put on one zero, their energies agreed within 0.13 meV per atom in nine of ten, but about one magnetic run in fifty ended in another state."}, "notes": ["A learned potential took the relaxation's first steps, and DFT finished it. No distortion of lower symmetry was looked for, except any that an order of spins or orbitals brings, so the crystal may be unstable against one.", "The values with spin–orbit coupling rest on a further run, with no atom moved. All the others leave it out. With Pa to Cm we haven't tested the coupling's effect on the formation energy against measurement, and it can differ much between functionals and between programs.", "The hull is built from a list of measured and predicted phases of these elements, in the same method. Most of those were relaxed by a learned potential and then loosely by DFT, which in a few left the potential's cell as it was.", "In our tests the cohesive energies of Th to Cm missed by up to 1 eV per atom.", "A label such as O1 counts that element's sites, in the structure's order.", "The formation energy is relative to fcc Sr (ferromagnetic in r²SCAN, unlike the real metal; the moments lower that metal by about 8 meV per Sr atom), fcc Al, tetragonal Pa and O₂ molecules.", "Our list of phases has no other structure of this formula, so none was compared.", "Few compounds of Pa have been made, so a missing competing phase is likelier than usual.", "Protactinium has no stable isotope, so this crystal is radioactive.", "Where empty 5f levels set the gap, that in r²SCAN can be far narrower than a hybrid functional's, and we haven't tested it against measurement.", "With spin–orbit coupling a gap in r²SCAN is usually too narrow, so it needn't be nearer the real one than the gap without."], "structure": {"cell": {"a": 5.744, "b": 5.723, "c": 9.897, "beta": 125.16}, "sites": [["Sr", "4e", 0.2433, 0.0172, 0.7483], ["Al", "2a", 0, 0, 0], ["Pa", "2d", 0.5, 0, 0.5], ["O", "4e", 0.181, 0.2406, 0.4689], ["O", "4e", 0.2256, 0.7141, 0.4686], ["O", "4e", 0.2949, 0.0078, 0.2356]], "relaxed_in": "r²SCAN", "before_relaxation": {"source": "a calculated one from the Alexandria database", "space_group": "P2_1/c", "cell": {"a": 5.784, "b": 5.775, "c": 9.975, "beta": 125.12}, "sites": [["Sr", "4e", 0.243, 0.0186, 0.7485], ["Al", "2a", 0, 0, 0], ["Pa", "2d", 0.5, 0, 0.5], ["O", "4e", 0.1804, 0.2394, 0.4685], ["O", "4e", 0.2271, 0.7139, 0.4685], ["O", "4e", 0.2962, 0.0089, 0.2362]]}}, "values": {"formation_energy_eV_per_atom": -3.475, "energy_above_hull_meV_per_atom": 39, "cohesive_energy_eV_per_atom": 6.54, "band_gap_eV": 3.79, "gap_is_direct": false, "least_direct_gap_eV": 3.8, "density_g_per_cm3": 6.61, "volume_Å3_per_atom": 13.3, "magnetic_order": "none", "formation_energy_with_spin_orbit_eV_per_atom": -3.488, "band_gap_with_spin_orbit_eV": 3.56, "least_direct_gap_with_spin_orbit_eV": 3.56, "dimensions_of_bonding": 3, "is_polar": false, "nearest_neighbours_Å": {"Al–O": 1.93, "Pa–O": 2.17, "Sr–O": 2.57}, "neighbours": {"Sr": "12 O at 2.57 to 3.26 Å [distorted SrO₁₂ cuboctahedron]", "Al": "6 O (2 at 1.93 and 4 at 1.94 Å) [AlO₆ octahedron]", "Pa": "6 O at 2.17 Å [PaO₆ octahedron]", "O1": "1 Al at 1.94 Å, 1 Pa at 2.17 Å and 3 Sr (1 at 2.59, 1 at 2.78 and 1 at 2.87 Å)", "O2": "1 Al at 1.93 Å, 1 Pa at 2.17 Å and 4 Sr at 2.60 to 3.22 Å", "O3": "1 Al at 1.94 Å, 1 Pa at 2.17 Å and 3 Sr (1 at 2.57, 1 at 2.75 and 1 at 3.03 Å)"}, "shortest_distances_of_other_pairs_Å": {"Sr–Al": 3.42, "Sr–Pa": 3.43}, "lowest_mixture_of_other_formulas": [{"formula": "Sr3Al4O9", "space_group": "P-1", "share_of_atoms": 0.4, "formation_energy_eV_per_atom": -3.296, "structure_is_by_analogy": true}, {"formula": "Sr4Pa2O9", "space_group": "P2_1/c", "share_of_atoms": 0.375, "formation_energy_eV_per_atom": -3.536, "structure_is_by_analogy": true}, {"formula": "SrPa2O6", "space_group": "C2/m", "share_of_atoms": 0.225, "formation_energy_eV_per_atom": -3.865, "structure_is_from": "our own calculations"}], "energy_above_that_mixture_meV_per_atom": 39}, "notes_on_the_results": {"notes": ["Through its 12 O, Sr shares faces with 6 Sr, 4 Al and 4 Pa, and corners with 12 Sr. Through its 6 O, Al shares faces with 8 Sr, and corners with 6 Pa. Through its 6 O, Pa shares faces with 8 Sr, and corners with 6 Al.", "No moments survive from a start with parallel spins.", "The band gap is indirect, from a point near k = (0.39, 0.32, −0.09) to the zone-boundary point k = (0.5, 0, 0). The least direct gap lies at the zone-boundary point k = (0.5, 0, 0). Here k is in the reciprocal axes of the conventional cell."]}, "run_times": {"relaxation_and_ground_state": ["The learned potential PET-MAD, first guess at the structure, which DFT may not use (20 atoms): 14 s on 4 vCPUs (Intel Xeon).", "r²SCAN single point, 2 runs (20 atoms): 12 s (24 k-points) and 26 s (36 k-points, spin-polarised) on 4 vCPUs (Intel Xeon).", "r²SCAN single point (20 atoms, 150 k-points): 6 s on 16 vCPUs (AMD EPYC).", "r²SCAN relaxation (20 atoms, 36 k-points, 5 steps): 7 s on 16 vCPUs (Intel Xeon).", "r²SCAN single point with band energies, 3 runs (20 atoms, 36 k-points): from 12 s (bands at 55 k-points) to 20 s (bands at 98 k-points) on 16 vCPUs (Intel Xeon), summing to 47 s.", "r²SCAN+SOC single point with band energies, 2 runs (20 atoms, 24 k-points): 9 s (bands at 15 k-points) and 21 s (with a search for the band edges over many further k-points) on 16 vCPUs.", "Together these used 27 vCPU-minutes."]}}